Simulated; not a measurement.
{"series": "Wet etching by H₂O₂, as an oxidant, with 1 further water molecule: Ga(OH)₂(H₂O) bound to an element of group V", "what_changes": "the group that leaves", "about": "These values are gathered from the members' own records, and the series may have further members that aren't given here. A pair of members is compared in the methods that have both. The methods disagree on it if two put it in opposite orders, each by more than any stated margin, and it's otherwise too close to tell if one is within that margin. Signs are counted likewise. A percentage is null where the mean size is within the margin. Agreement between methods doesn't show that they're right.", "quantities": [{"quantity": "the free-energy barrier at 25 °C, in kJ/mol, as the largest rise from the separate reactants, their complex or an intermediate", "methods_and_checks": ["Each cluster is a free molecule, whose name gives the bond that breaks after a dash, or as atoms 1 and 2 of its SMILES, and one step's rate isn't a film's etch rate. The functionals' values are def2-TZVPD single points by PySCF 2.15.1, in SMD water unless another continuum is named, on B3LYP-D4's structures, which a learned potential proposed, and with B3LYP-D4's vibrations. Any CCSD(T) is Psi4 1.11's DLPNO, with MP2's correction to the basis limit and ωB97M-V's solvation. The separate reactants are the cluster alone, and the etchant with its waters, each at 1 mol/L but for water, which is pure. Every method's barrier is along the path whose top is the lowest found by ωB97M-V, though it may start from a minimum beside that path, and every method's highest free energy is on that same path, which needn't be the lowest by the other methods. These calculations missed their check against measurements. ωB97M-V's barriers are 13 kJ/mol (17%) off on average for molecules in water, and order 49 of 53 clearly different pairs rightly, but its differences are about as far off as the measured ones are large. Against films' etch rates it's 27 kJ/mol (30%) off for Si, Ge and their compounds, and 44 (54%) too low for metals' oxides. It orders only 24 of 35 clear pairs of films rightly, and wrongly makes nitride faster than silica in dilute HF, and Ge slower than Si in H₂O₂.", "A metal starts with at most four neighbours here, fewer than it has in many solids, and so may react far more easily than its film. Its levels include its uptake of water, which is taken to be fast, so they aren't like for like with a nonmetal's. It can take up only the case's own few waters, which it shares with any second metal, so it may still have too few.", "In our oxidations by peroxides, ωB97M-V is on average 14 kJ/mol (about 12% of the barrier) above CCSD(T) at 100 highest saddles whose O–O is over 1.7 Å, by up to 49, but on average level with it at 292 shorter ones. So a barrier with a long O–O is probably too high, and its choice between two mechanisms with unlike O–O lengths is unreliable.", "The products' complex is the lowest oxidised form that was found, which may lie further steps beyond the last saddle."], "members": [{"member": "Ga(OH)₂(H₂O)–PH₂", "note": "Oxidation in several steps. Its record lists a doubt.", "ωB97M-V": 101.3, "PBE0-D3(BJ)": 86.8, "r²SCAN-D4": 59.1, "LC-ωPBE-D3(BJ)": 120.5, "CCSD(T)": 85.3, "ωB97M-V in C-PCM": 90.8}, {"member": "Ga(OH)₂(H₂O)–AsH₂", "note": "Oxidation in several steps. Its record lists a doubt.", "ωB97M-V": 115.9, "PBE0-D3(BJ)": 98.1, "LC-ωPBE-D3(BJ)": 132.9, "ωB97M-V in C-PCM": 114.2}]}, {"quantity": "the path's highest free energy above the separate reactants at 25 °C, in kJ/mol", "methods_and_checks": ["Each cluster is a free molecule, whose name gives the bond that breaks after a dash, or as atoms 1 and 2 of its SMILES, and one step's rate isn't a film's etch rate. The functionals' values are def2-TZVPD single points by PySCF 2.15.1, in SMD water unless another continuum is named, on B3LYP-D4's structures, which a learned potential proposed, and with B3LYP-D4's vibrations. Any CCSD(T) is Psi4 1.11's DLPNO, with MP2's correction to the basis limit and ωB97M-V's solvation. The separate reactants are the cluster alone, and the etchant with its waters, each at 1 mol/L but for water, which is pure. Every method's barrier is along the path whose top is the lowest found by ωB97M-V, though it may start from a minimum beside that path, and every method's highest free energy is on that same path, which needn't be the lowest by the other methods. These calculations missed their check against measurements. ωB97M-V's barriers are 13 kJ/mol (17%) off on average for molecules in water, and order 49 of 53 clearly different pairs rightly, but its differences are about as far off as the measured ones are large. Against films' etch rates it's 27 kJ/mol (30%) off for Si, Ge and their compounds, and 44 (54%) too low for metals' oxides. It orders only 24 of 35 clear pairs of films rightly, and wrongly makes nitride faster than silica in dilute HF, and Ge slower than Si in H₂O₂.", "A metal starts with at most four neighbours here, fewer than it has in many solids, and so may react far more easily than its film. Its levels include its uptake of water, which is taken to be fast, so they aren't like for like with a nonmetal's. It can take up only the case's own few waters, which it shares with any second metal, so it may still have too few.", "In our oxidations by peroxides, ωB97M-V is on average 14 kJ/mol (about 12% of the barrier) above CCSD(T) at 100 highest saddles whose O–O is over 1.7 Å, by up to 49, but on average level with it at 292 shorter ones. So a barrier with a long O–O is probably too high, and its choice between two mechanisms with unlike O–O lengths is unreliable.", "The products' complex is the lowest oxidised form that was found, which may lie further steps beyond the last saddle."], "members": [{"member": "Ga(OH)₂(H₂O)–PH₂", "ωB97M-V": 101.3, "PBE0-D3(BJ)": 82.9, "r²SCAN-D4": 51.4, "LC-ωPBE-D3(BJ)": 120.5, "CCSD(T)": 85.3, "ωB97M-V in C-PCM": 87.8}, {"member": "Ga(OH)₂(H₂O)–AsH₂", "ωB97M-V": 115.9, "PBE0-D3(BJ)": 97.3, "LC-ωPBE-D3(BJ)": 132.9, "ωB97M-V in C-PCM": 114.2}]}, {"quantity": "the free energy of the whole reaction with the neutral reagent, between separate molecules with no explicit water at 25 °C, in kJ/mol", "methods_and_checks": ["Each cluster is a free molecule, whose name gives the bond that breaks after a dash, or as atoms 1 and 2 of its SMILES, and one step's rate isn't a film's etch rate. The functionals' values are def2-TZVPD single points by PySCF 2.15.1, in SMD water unless another continuum is named, on B3LYP-D4's structures, which a learned potential proposed, and with B3LYP-D4's vibrations. Any CCSD(T) is Psi4 1.11's DLPNO, with MP2's correction to the basis limit and ωB97M-V's solvation. The separate reactants are the cluster alone, and the etchant with its waters, each at 1 mol/L but for water, which is pure.", "Against eight measured equilibria, ωB97M-V's net reactions are 28 kJ/mol (109%) too favourable for the four in which HF replaces a borate's OH, and 6 (47%) off on average for the rest."], "members": [{"member": "Ga(OH)₂(H₂O)–PH₂", "ωB97M-V": -337.3, "PBE0-D3(BJ)": -322.6, "r²SCAN-D4": -328.5, "LC-ωPBE-D3(BJ)": -336.5, "CCSD(T)": -344.1, "ωB97M-V in C-PCM": -336.1}, {"member": "Ga(OH)₂(H₂O)–AsH₂", "note": "The form of [OH][Ga]([OH])(<-[OH2])[O][AsH2] that is used has OH(As)(Ga) and OH(Ga) in place of the named form's O(As)(Ga) and OH₂(Ga), since none was found that is clearly lower by ωB97M-V.", "ωB97M-V": -310.3, "PBE0-D3(BJ)": -292.1, "r²SCAN-D4": -298.9, "LC-ωPBE-D3(BJ)": -309.0, "CCSD(T)": -316.4, "ωB97M-V in C-PCM": -293.4}], "agreement": {"margin": 4.0, "all methods": {"on_each_member's_sign": {"agree": 2, "disagree": 0}, "on_each_pair's_order": {"agree": 1, "disagree": 0}}, "PBE0-D3(BJ) against ωB97M-V": {"on_each_member's_sign": {"agree": 2, "disagree": 0}, "on_each_pair's_order": {"agree": 1, "disagree": 0}, "mean_difference": 16.4, "mean_absolute_difference_as_percent_of_the_mean_size": 5.1, "mean_absolute_difference_in_changes_between_members_as_percent_of_their_mean_size": 13.0}, "r²SCAN-D4 against ωB97M-V": {"on_each_member's_sign": {"agree": 2, "disagree": 0}, "on_each_pair's_order": {"agree": 1, "disagree": 0}, "mean_difference": 10.1, "mean_absolute_difference_as_percent_of_the_mean_size": 3.1, "mean_absolute_difference_in_changes_between_members_as_percent_of_their_mean_size": 9.6}, "LC-ωPBE-D3(BJ) against ωB97M-V": {"on_each_member's_sign": {"agree": 2, "disagree": 0}, "on_each_pair's_order": {"agree": 1, "disagree": 0}, "mean_difference": 1.05, "mean_absolute_difference_as_percent_of_the_mean_size": 0.3, "mean_absolute_difference_in_changes_between_members_as_percent_of_their_mean_size": 1.9}, "CCSD(T) against ωB97M-V": {"on_each_member's_sign": {"agree": 2, "disagree": 0}, "on_each_pair's_order": {"agree": 1, "disagree": 0}, "mean_difference": -6.45, "mean_absolute_difference_as_percent_of_the_mean_size": 2.0, "mean_absolute_difference_in_changes_between_members_as_percent_of_their_mean_size": 2.6}, "ωB97M-V in C-PCM against ωB97M-V": {"on_each_member's_sign": {"agree": 2, "disagree": 0}, "on_each_pair's_order": {"agree": 1, "disagree": 0}, "mean_difference": 9.05, "mean_absolute_difference_as_percent_of_the_mean_size": 2.8, "mean_absolute_difference_in_changes_between_members_as_percent_of_their_mean_size": 58.1}}}]}